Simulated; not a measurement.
{"subject": "Diffusion of one P adatom on bare tetragonal W₂N(001), of the β-Mo₂N type", "series": ["Adatoms on bare tetragonal W₂N(001), of the β-Mo₂N type, in which the adatom changes", "P adatoms on bare faces of compounds and semiconductors, in which the substrate changes"], "substrate": "The cell has W₆₄N₃₂ and one adatom, in 12.10 × 12.10 Å at 90°, and is 21.8 Å high. The slab was cut from the bulk crystal, with 4 atomic layers. The lowest 2 are held at the bulk's places. The best arrangements from annealing with the learned potential PET-MAD-S were at most 0.01 eV lower in DFT. Its lattice constants are r²SCAN+rVV10's. This ordered crystal is a model of the cubic phase, whose N atoms are disordered. So a structure in which the slab's atoms have moved far can count some of that gain as binding. The clean slab was relaxed in each semilocal method, also from one random shake, which found nothing lower by over 0.02 eV.", "method": {"rev-vdW-DF2": "Plane-wave PAW in the DFT code, with a cutoff of 510 eV (the middle of a smooth one), 3 × 3 k-points centred on Γ, Gaussian smearing of 0.15 eV extrapolated to zero, and a dipole correction. Sites and saddles were run without spin, unless a test of each found a lower magnetic state. Each site and saddle is converged to 0.03 eV/Å on DFT's own forces, and each saddle's DFT curvature along its path is negative or nearly zero, unless a doubt says otherwise. Forces had an SCF tolerance of 1e-6 eV an atom, which is looser than the default. Each energy had the default, and the program's search for lower electronic states. In a magnetic slab that search keeps the order of the slab's moments.", "r²SCAN+rVV10": "Converged in the same way in the same cell, with a cutoff of 510 eV. rev-vdW-DF2's points didn't give its barriers, so it had a search of its own, from those paths.", "RPBE": "Converged in the same way in the same cell, with a cutoff of 510 eV. rev-vdW-DF2's points didn't give its barriers, so it had a search of its own, from those paths.", "search": "The learned potential PET-MAD-S v1.6.0 and then PET-OMAD-S v1.0.0, corrected to this case's 35 rev-vdW-DF2 points, proposed the structures. From 9 unlike places it found 1 site and traced 4 paths between sites. Exchange with the surface's atoms isn't covered. Every energy here is DFT's, but which sites a saddle joins, and the stability of each point in other directions, rest on that corrected potential.", "left_out": "The energies have no zero-point or thermal part, and no spin–orbit coupling. The cell is neutral, and the surface has no defects but those named."}, "known_errors": ["Against 87 measured barriers on flat faces, mostly of metals, r²SCAN+rVV10's median error is 26% (0.08 eV), more often too high than too low, which misses our mark of 20%. Between cases that share an adatom or a substrate and differ by over 0.1 eV, it has the right order in 169 of 186 pairs, with a mean error of 47% of the mean difference. The measurements have errors too, and those of different laboratories sometimes differ severalfold. Only 9 of them aren't on metals (Ge(001), Si(001), TiO2(110), graphene), and there the median error is 31% (0.09 eV), or 26% in PBEsol.", "Against 26 measured adsorption energies of metal atoms, nearly all on metals, r²SCAN+rVV10's median error is 26% (0.53 eV; always guessing the measured median gives 15%), and it binds too strongly in 21. That misses our mark of 10%.", "A harder search from other starts, begun on another potential, was made for 19 random cases of this sort (4 slower ones, on the less symmetric faces above all, had not ended, and may do worse). It changed 1 of 18 barriers by over 0.03 eV (+0.12 eV), and 3 more had a value in only one of the searches. Rearranged structures are only met by chance, and it met one over 0.1 eV below the usual search's lowest in 4 of those cases. In one its lowest site was 0.1 eV (3%) lower.", "Thicker or wider slabs of this sort weren't tried with an adatom."], "meanings": "An adsorption energy is from the clean slab and the free atom, and is negative where the atom binds. A barrier for hopping is the highest saddle on the lowest route that was found from the adatom's lowest site to a copy of it, less that site's energy. A structure counts as rearranged, and not as a site, if an atom of the slab has left its place, or if the adatom lies over 2 Å below where it would touch the slab from above (by covalent radii).", "doubts": ["Some of these results are doubtful; see the notes after them."], "energies_eV": {"barrier for hopping, in the easiest direction": {"rev-vdW-DF2": 2.169, "r²SCAN+rVV10": 2.309, "RPBE": 2.075}, "barrier for hopping, in any other direction": {"rev-vdW-DF2": 2.208, "r²SCAN+rVV10": 2.309, "RPBE": 2.257}, "adsorption energy": {"rev-vdW-DF2": -5.957, "r²SCAN+rVV10": -6.125, "RPBE": -5.366}}, "agreement_between_methods": ["The barrier for hopping spans 0.234 eV among these 3 methods, or 11% of their mean size.", "The adsorption energy spans 0.759 eV among these 3 methods, or 13% of their mean size.", "They agree on the sign of each energy that more than one of them gives."], "rates_per_second": {"about": "At 25, 100, 250 and 400 °C, for crossing one copy of that saddle from the site that its barrier counts from, by transition-state theory with no tunnelling or recrossing. Every method takes rev-vdW-DF2's prefactors, which treat the adatom alone, on a held slab, as a quantum harmonic oscillator. The prefactors haven't been checked against measurements, and an error of 0.1 eV in a barrier changes a rate 49-fold at 25 °C and 5.6-fold at 400 °C.", "hopping, in the easiest direction": {"prefactor": "9.9e12, 1.0e13, 1.0e13, 1.0e13 (from vibrations of 5.2, 7.7 and 8.2 THz at the site, and 2.5 and 13.2 THz across the saddle)", "rev-vdW-DF2": "2.1e-24, 5.1e-17, 1.3e-8, 5.8e-4", "r²SCAN+rVV10": "9.2e-27, 6.5e-19, 5.7e-10, 5.2e-5", "RPBE": "8.3e-23, 9.4e-16, 1.0e-7, 2.9e-3", "fastest_over_slowest": "9.0e3, 1.4e3, 1.8e2, 56"}, "hopping, in any other direction": {"prefactor": "5.5e12, 5.4e12, 5.4e12, 5.4e12 (from vibrations of 5.2, 7.7 and 8.2 THz at the site, and 5.6 and 10.8 THz across the saddle)", "rev-vdW-DF2": "2.6e-25, 8.2e-18, 2.9e-9, 1.6e-4", "r²SCAN+rVV10": "5.1e-27, 3.6e-19, 3.1e-10, 2.8e-5", "RPBE": "3.9e-26, 1.8e-18, 9.8e-10, 6.9e-5", "fastest_over_slowest": "51, 23, 9.4, 5.7"}}, "routes_in_rev-vdW-DF2": {"barrier for hopping, in the easiest direction": "On the corrected potential the route has 1 move, of 4.3 Å, and advances by (3.0, -3.0) Å.", "barrier for hopping, in any other direction": "On the corrected potential the route has 1 move, of 4.3 Å, and advances by (3.0, 3.0) Å."}, "sites_and_saddles_in_rev-vdW-DF2": {"lowest site": {"nearest_neighbours_A": "2 W at 2.51, 2 W at 2.60", "height_over_the_clean_slab's_outermost_atom_A": 1.26, "most_displaced_atom_of_the_slab": "W, by 0.12 Å", "adatom's_Bader_charge_e": -0.76, "adatom's_Hirshfeld_moment_muB": 0.0, "change_in_the_work_function_eV": 0.19, "atoms_around_the_adatom_A": "P 0.00 0.00 0.00; W 1.43 -1.43 -1.49; W -1.43 1.43 -1.49; W -1.46 -1.46 -1.57; W 1.46 1.46 -1.57; W 0.00 0.00 -3.34; N 0.00 -3.09 -1.29; N -3.09 0.00 -1.30; N 0.00 3.09 -1.29; N 3.09 0.00 -1.29; N 1.52 -1.52 -3.55; N -1.52 1.52 -3.55"}, "saddle of the hop in the easiest direction": {"energy_over_the_lowest_site_eV": 2.169, "nearest_neighbours_A": "1 W at 2.20", "height_over_the_clean_slab's_outermost_atom_A": 2.21, "most_displaced_atom_of_the_slab": "W, by 0.27 Å", "adatom's_Bader_charge_e": -0.46, "adatom's_Hirshfeld_moment_muB": 0.0, "change_in_the_work_function_eV": 0.32, "adatom's_rough_share_of_the_motion_along_the_path": 0.97, "atoms_around_the_adatom_A": "P 0.00 0.00 0.00; W -0.01 -0.01 -2.20; N 1.54 1.54 -2.43; N -1.57 -1.57 -2.43; W 0.01 2.99 -2.57; W 2.99 0.01 -2.57; W -3.02 -0.04 -2.57; W -0.03 -3.02 -2.57"}, "saddle of the hop in another direction": {"energy_over_the_lowest_site_eV": 2.208, "nearest_neighbours_A": "1 N at 1.84, 1 W at 2.46, 2 W at 2.78", "height_over_the_clean_slab's_outermost_atom_A": 1.39, "most_displaced_atom_of_the_slab": "N, by 0.38 Å", "adatom's_Bader_charge_e": -0.07, "adatom's_Hirshfeld_moment_muB": 0.0, "change_in_the_work_function_eV": 0.01, "adatom's_rough_share_of_the_motion_along_the_path": 0.92, "atoms_around_the_adatom_A": "P 0.00 0.00 0.00; N -0.43 0.42 -1.74; W 1.23 -1.23 -1.74; W 1.27 1.89 -1.60; W -1.89 -1.27 -1.60; W -1.89 1.89 -1.78; W -0.29 0.29 -3.79; N 2.71 -2.72 -1.42"}}, "in_the_other_searches": {"r²SCAN+rVV10": {"lowest site": {"nearest_neighbours_A": "2 W at 2.50, 2 W at 2.59", "size_of_the_adatom's_moment_muB": 0.0}, "saddle of the easiest hop": {"nearest_neighbours_A": "1 N at 2.14, 1 W at 2.40, 1 W at 2.41", "size_of_the_adatom's_moment_muB": 0.01}}, "RPBE": {"lowest site": {"nearest_neighbours_A": "2 W at 2.53, 2 W at 2.61", "size_of_the_adatom's_moment_muB": 0.0}, "saddle of the easiest hop": {"nearest_neighbours_A": "1 W at 2.20", "size_of_the_adatom's_moment_muB": 0.0}}}, "clean_surface": {"work_function_eV": {"rev-vdW-DF2": 4.22, "r²SCAN+rVV10": 3.87, "RPBE": 3.7}, "top_layer's_d_band_centre_from_the_Fermi_level_eV": {"rev-vdW-DF2": {"W": -0.22}}, "largest_Hirshfeld_moment_of_an_atom_muB": {"rev-vdW-DF2": 0.0, "r²SCAN+rVV10": 0.42, "RPBE": 0.0}}, "free_atom": {"moment_muB": {"rev-vdW-DF2": 3.0, "r²SCAN+rVV10": 3.0, "RPBE": 3.0}}, "notes_on_the_results": {"doubts": ["r²SCAN+rVV10 converged on a lower saddle than the one given, which the search's last paths don't include, so it may have missed a lower route.", "The clean slab is magnetic in r²SCAN+rVV10 (up to 0.42 μB on an atom), but not in rev-vdW-DF2 and RPBE. That magnetism may be an error of the functional, which its values then carry."]}, "run_times": ["r²SCAN+rVV10 relaxation of a clean slab (96 atoms): 4,241 s on 16 vCPUs (AMD EPYC).", "rev-vdW-DF2 relaxation of a clean slab, 2 runs (96 atoms): 83 to 609 s each on 16 vCPUs (AMD EPYC).", "search for sites and paths on the learned potential PET-MAD-S v1.6.0 (97 atoms): 278 s on 8 vCPUs (AMD EPYC).", "rev-vdW-DF2 single points that steer the search in the DFT code, 5 runs (97 atoms): 168 to 336 s each on 16 vCPUs (AMD EPYC, Intel Xeon).", "search for sites and paths on the learned potential PET-OMAD-S v1.0.0, corrected to the DFT points so far, 12 runs (97 atoms): 242 to 978 s each on 8 vCPUs (AMD EPYC, Intel Xeon).", "rev-vdW-DF2 points that settle a minimum, and its search for lower states, in the DFT code (97 atoms): 549 s on 16 vCPUs (AMD EPYC).", "rev-vdW-DF2 points that settle a saddle, and its search for lower states, in the DFT code, 4 runs (97 atoms): 786 to 1,440 s each on 16 vCPUs (AMD EPYC, Intel Xeon).", "rev-vdW-DF2 single point of a clean slab, with the search for lower states, in the DFT code (96 atoms): 494 s on 16 vCPUs (AMD EPYC).", "rev-vdW-DF2 states of a free atom in the DFT code (1 atoms): 55 s on 8 vCPUs (AMD EPYC 9755).", "rev-vdW-DF2 single points for the adatom's vibrations in the DFT code, 3 runs (97 atoms): 406 to 559 s each on 16 vCPUs (AMD EPYC, Intel Xeon).", "r²SCAN+rVV10 single point of a clean slab, with the search for lower states, in the DFT code (96 atoms): 2,862 s on 16 vCPUs (AMD EPYC).", "r²SCAN+rVV10 states of a free atom in the DFT code (1 atoms): 63 s on 8 vCPUs (AMD EPYC).", "r²SCAN+rVV10 points that settle a minimum, and its search for lower states, in the DFT code (97 atoms): 1,842 s on 32 vCPUs (AMD EPYC).", "r²SCAN+rVV10 points that settle a saddle, and its search for lower states, in the DFT code, 4 runs (97 atoms): 1,500 to 6,239 s each on 32 vCPUs (AMD EPYC, Intel Xeon).", "r²SCAN+rVV10 single points that steer the search in the DFT code, 3 runs (97 atoms): 432 to 2,184 s each on 16 vCPUs (AMD EPYC 9755).", "r²SCAN+rVV10 points that settle a saddle, and its search for lower states, in the DFT code, 2 runs (97 atoms): 1,738 to 4,149 s each on 16 vCPUs (AMD EPYC, Intel Xeon).", "convergence of a site or saddle in the DFT code, with no result as it ran out of memory: 2,410 s on 16 vCPUs (Intel Xeon).", "RPBE relaxation of a clean slab, 2 runs (96 atoms): 103 to 472 s each on 16 vCPUs (AMD EPYC).", "RPBE single point of a clean slab, with the search for lower states, in the DFT code (96 atoms): 574 s on 16 vCPUs (AMD EPYC).", "RPBE states of a free atom in the DFT code (1 atoms): 16 s on 8 vCPUs (AMD EPYC 9755).", "RPBE points that settle a minimum, and its search for lower states, in the DFT code, 2 runs (97 atoms): 1,008 to 2,284 s each on 16 vCPUs (AMD EPYC, Intel Xeon).", "RPBE points that settle a saddle, and its search for lower states, in the DFT code, 5 runs (97 atoms): 307 to 2,190 s each on 16 vCPUs (AMD EPYC, Intel Xeon).", "RPBE single points that steer the search in the DFT code, 4 runs (97 atoms): 68 to 348 s each on 16 vCPUs (AMD EPYC 9755, Intel Xeon)."]}